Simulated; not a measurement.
{"material": "Nb₃Au on 3C-SiC(001)", "family": "contacts to silicon carbide", "design": {"semiconductor": "3C-SiC", "face": "(001)", "contact": "Nb3Au"}, "name": "Nb₃Au on 3C-SiC(001)", "semiconductor": "3C-SiC", "semiconductor_face": "(001)", "contact": "Nb3Au", "contact_structure": "relaxed from COD 1510254", "contact_space_group": "Pm-3n", "spin": "none, so any magnetic order is left out", "terminating_element": null, "segregated_element": null, "method": "Periodic cells of alternating semiconductor and contact, each with two interfaces and its own orientation of the contact, which takes the strain. The learned potential PET-MAD chose each cell's endings and arrangement. Our DFT code then relaxed all but the semiconductor's middle in r²SCAN (PAW, 480 eV). A barrier joins r²SCAN's Fermi level to the bulk's HSE06 band edges through the electrostatic potential in that middle, with spin–orbit coupling in the valence edge. It and the interface energy are means of the cell's two interfaces. The interface energy is against the bulk semiconductor and the strained contact, whose strain energy is the learned potential's, at the chemical potentials given, which are in the middle of any range that is left free, and against the pure element for any added atoms. That with no reservoir has each cell at the potentials that favour it least, of those that the two crystals allow. A relaxation has settled once its forces are under 0.12 eV/Å and the next step promises under 0.03 eV, or once they are under 0.35 eV/Å and two steps have gained under 0.03 eV.", "check_against_measurements": {"summary": "This method failed its comparison with measurements on such contacts. Against 8 published barriers of cleanly laid or reacted contacts on bare 6H-SiC, it was 0.39 eV off (root mean square), and 0.18 eV too high on average. Seven more, on oxygen-covered 3C-SiC, were 0.71 eV too low. Over all 15, the difference between two contacts was 0.51 eV off, which is worse than the 0.41 eV of predicting none, and had the right sign in only 12 of 23 pairs that differ by 0.2 eV or more. Most compounds, and interface energies, are unchecked. The calculated gaps are 0.11 to 0.14 eV under the measured ones in Hara's thesis (Kyoto University). So these values are this method's, and aren't known to be a real contact's.", "properties": {}}, "notes": ["with one cell, the barrier is that of the arrangement found, and another search could give a different one", "every interface is clean and at 0 K; the search lets the outer 3 to 4 Å of each crystal mix, which for a reactive metal can take up most or all of the contact, as that may be only 11 Å thick", "the search is short and can miss the lowest arrangement, and the barriers have no image lowering or band bending", "the k-mesh is shifted to leave out the zone's centre, so states at a band's very edge aren't sampled; a negative barrier means that the Fermi level lies in the band, and its size is rough", "VASP supplied the band edges' small steps from the k-mesh to the true extrema, and the spin–orbit shift"], "electron_barrier_eV": 0.69, "hole_barrier_eV": 1.53, "hse06_band_gap_eV": 2.22, "interface_energy_J_per_m2": 1.74, "interface_energy_with_no_reservoir_J_per_m2": 1.95, "values_are": "means over the cells", "cells_without_a_result": 0, "barrier_standard_error_eV": 0.27, "barrier_standard_error_is": "from the 0.27 eV by which such a contact's cells usually scatter", "chemical_potentials_against_the_elements_eV": {"Si": -0.36, "C": -0.36, "Nb": -0.09, "Au": -0.26}, "cells": [{"contact_face": "(100)", "contact_strains_percent": [-6.7, -6.7], "area_angstrom2": 47.4, "formula": "C50Au10Nb32Si53", "electron_barrier_eV": 0.69, "hole_barrier_eV": 1.53, "interface_energy_J_per_m2": 1.74, "k_mesh": [4, 4, 1], "largest_force_eV_per_angstrom": 0.131, "relaxation_settled": true, "thickest_mixed_layer_angstrom": 0.0, "contact_atoms": 42, "contact_atoms_over_3.6_angstrom_from_the_semiconductors": 26, "structure_from_the_learned_potential": {"lattice_angstrom": [[3.079, 6.157, 0.0], [-6.157, 3.079, 0.0], [-2.749, 0.019, 37.627]], "species": ["Nb", "Nb", "Nb", "Nb", "Au", "Au", "Nb", "Nb", "Nb", "Nb", "Si", "Si", "Si", "Si", "C", "C", "C", "C", "C", "Si", "Si", "Si", "Si", "Si", "C", "C", "C", "C", "C", "Si", "Si", "Si", "Si", "Si", "C", "C", "C", "C", "C", "Si", "Si", "Si", "Si", "Si", "C", "C", "C", "C", "C", "Si", "Si", "Si", "Si", "Si", "C", "C", "C", "C", "C", "Si", "Si", "Si", "Si", "Si", "C", "C", "C", "C", "C", "Si", "Si", "Si", "Si", "Si", "C", "C", "C", "C", "C", "Si", "Si", "Si", "Si", "Si", "C", "C", "C", "C", "C", "Si", "Si", "Si", "Si", "Si", "C", "C", "C", "C", "C", "Si", "Si", "Si", "Si", "Si", "C", "C", "C", "C", "C", "Si", "Si", "Si", "Si", "Nb", "Nb", "Au", "Au", "Nb", "Nb", "Nb", "Nb", "Nb", "Nb", "Nb", "Nb", "Au", "Au", "Nb", "Nb", "Nb", "Nb", "Nb", "Nb", "Au", "Au", "Nb", "Nb", "Nb", "Nb", "Nb", "Nb", "Au", "Au", "Nb", "Nb"], "cartesian_positions_angstrom": [[-0.254, 6.106, -14.08], [-4.816, 4.551, -14.072], [1.565, 4.147, -12.941], [-2.171, 7.99, -12.834], [-0.94, 0.682, -12.801], [-2.585, 5.324, -12.73], [-0.632, 3.393, -12.666], [-3.01, 2.564, -12.429], [-0.083, 6.051, -11.223], [-4.717, 4.648, -10.86], [-1.291, 1.676, -10.378], [-1.936, 4.438, -10.371], [1.947, 4.524, -10.36], [-1.744, 7.853, -10.261], [1.516, 6.16, -9.36], [-1.515, 6.131, -9.332], [-4.584, 6.133, -9.259], [-4.628, 3.164, -9.194], [-1.56, 3.074, -9.143], [-3.07, 6.133, -8.193], [-0.014, 0.035, -8.185], [0.031, 3.095, -8.183], [0.003, 6.144, -8.181], [-3.111, 3.08, -8.133], [-3.081, 7.7, -7.106], [0.014, 4.628, -7.083], [-0.013, 7.675, -7.081], [-0.012, 1.555, -7.08], [-3.069, 4.626, -7.062], [1.548, 4.621, -5.994], [-1.55, 7.692, -5.994], [-1.545, 1.541, -5.99], [-4.621, 4.623, -5.989], [-1.532, 4.622, -5.986], [-4.618, 3.078, -4.904], [1.537, 3.083, -4.9], [1.542, 6.159, -4.9], [-1.54, 3.08, -4.901], [-1.541, 6.159, -4.897], [0.0, 6.157, -3.81], [-3.079, 3.079, -3.81], [-3.079, 6.157, -3.81], [0.0, 0.0, -3.81], [0.0, 3.079, -3.81], [-3.079, 1.539, -2.721], [-3.079, 4.618, -2.721], [-3.079, 7.696, -2.721], [0.0, 1.539, -2.721], [0.0, 4.618, -2.721], [1.539, 4.618, -1.633], [-1.539, 1.539, -1.633], [-1.539, 4.618, -1.633], [-1.539, 7.696, -1.633], [-4.618, 4.618, -1.633], [1.539, 6.157, -0.544], [-1.539, 3.079, -0.544], [-1.539, 6.157, -0.544], [-4.618, 3.079, -0.544], [1.539, 3.079, -0.544], [-3.079, 6.157, 0.544], [0.0, 0.0, 0.544], [0.0, 3.079, 0.544], [0.0, 6.157, 0.544], [-3.079, 3.079, 0.544], [-3.079, 7.696, 1.633], [0.0, 1.539, 1.633], [0.0, 4.618, 1.633], [-3.079, 1.539, 1.633], [-3.079, 4.618, 1.633], [-1.539, 4.618, 2.721], [-1.539, 7.696, 2.721], [-4.618, 4.618, 2.721], [1.539, 4.618, 2.721], [-1.539, 1.539, 2.721], [-1.539, 6.157, 3.81], [-4.618, 3.079, 3.81], [1.539, 3.079, 3.81], [1.539, 6.157, 3.81], [-1.539, 3.079, 3.81], [0.001, 3.076, 4.899], [-0.0, 6.156, 4.9], [-3.077, 3.076, 4.898], [-3.078, 6.156, 4.901], [-0.0, -0.001, 4.898], [-3.081, 7.698, 5.99], [-3.076, 4.613, 5.989], [-0.0, 1.538, 5.99], [-0.0, 7.695, 5.99], [-0.0, 4.616, 5.99], [-4.615, 4.607, 7.078], [-1.541, 7.7, 7.08], [-1.539, 1.535, 7.082], [1.537, 4.615, 7.081], [-1.536, 4.613, 7.081], [-4.613, 6.146, 8.163], [-1.545, 6.161, 8.163], [-1.534, 3.074, 8.174], [1.536, 6.152, 8.176], [-4.618, 3.076, 8.181], [-3.078, 6.152, 9.238], [0.013, 3.04, 9.266], [-0.012, 6.185, 9.266], [-3.065, 3.074, 9.275], [3.066, 6.152, 9.277], [-0.002, 4.612, 10.262], [-3.044, 1.558, 10.355], [-0.035, 1.51, 10.359], [-3.09, 4.642, 10.372], [-3.066, 7.662, 10.377], [1.483, 4.958, 11.354], [-1.486, 4.261, 11.359], [-1.431, 7.988, 11.46], [-4.723, 4.312, 11.459], [-1.541, 1.534, 11.988], [-3.082, 6.15, 12.328], [0.728, 2.333, 13.74], [-0.754, 6.916, 13.768], [1.199, 5.022, 13.902], [-2.737, 8.853, 13.909], [-1.218, 4.2, 13.918], [-3.448, 3.454, 13.876], [-1.553, 1.55, 15.149], [-3.088, 6.173, 15.176], [-0.402, 5.821, 16.46], [-5.029, 4.275, 16.384], [-2.323, 3.84, 16.619], [2.297, 5.383, 16.633], [-1.145, 8.062, 16.651], [0.395, 3.431, 16.676], [-3.072, 6.127, 17.948], [-1.529, 1.515, 17.974], [-1.152, 4.212, 19.246], [-2.691, 8.827, 19.243], [-0.739, 6.91, 19.336], [0.809, 2.289, 19.34], [1.23, 4.989, 19.518], [-3.399, 3.448, 19.462], [-3.019, 6.159, 20.761], [-1.482, 1.525, 20.728], [-0.34, 5.787, 22.014], [-4.95, 4.222, 22.037], [-2.25, 3.811, 22.082], [2.387, 5.37, 22.164], [-1.08, 8.019, 22.269], [0.468, 3.387, 22.194]]}, "structure_relaxed_in_r2scan": {"lattice_angstrom": [[3.079, 6.157, 0.0], [-6.157, 3.079, 0.0], [-2.834, 0.043, 37.643]], "species": ["Nb", "Nb", "Nb", "Nb", "Au", "Au", "Nb", "Nb", "Nb", "Nb", "Si", "Si", "Si", "Si", "C", "C", "C", "C", "C", "Si", "Si", "Si", "Si", "Si", "C", "C", "C", "C", "C", "Si", "Si", "Si", "Si", "Si", "C", "C", "C", "C", "C", "Si", "Si", "Si", "Si", "Si", "C", "C", "C", "C", "C", "Si", "Si", "Si", "Si", "Si", "C", "C", "C", "C", "C", "Si", "Si", "Si", "Si", "Si", "C", "C", "C", "C", "C", "Si", "Si", "Si", "Si", "Si", "C", "C", "C", "C", "C", "Si", "Si", "Si", "Si", "Si", "C", "C", "C", "C", "C", "Si", "Si", "Si", "Si", "Si", "C", "C", "C", "C", "C", "Si", "Si", "Si", "Si", "Si", "C", "C", "C", "C", "C", "Si", "Si", "Si", "Si", "Nb", "Nb", "Au", "Au", "Nb", "Nb", "Nb", "Nb", "Nb", "Nb", "Nb", "Nb", "Au", "Au", "Nb", "Nb", "Nb", "Nb", "Nb", "Nb", "Au", "Au", "Nb", "Nb", "Nb", "Nb", "Nb", "Nb", "Au", "Au", "Nb", "Nb"], "cartesian_positions_angstrom": [[-0.224, 6.093, -14.071], [-4.804, 4.557, -14.067], [1.585, 4.156, -12.995], [-2.146, 8.026, -12.82], [-0.941, 0.727, -12.794], [-2.557, 5.346, -12.7], [-0.557, 3.425, -12.561], [-3.013, 2.578, -12.438], [-0.048, 6.084, -11.156], [-4.69, 4.662, -10.876], [-1.19, 1.678, -10.352], [-1.939, 4.444, -10.341], [1.928, 4.516, -10.373], [-1.751, 7.855, -10.262], [1.517, 6.15, -9.362], [-1.519, 6.127, -9.336], [-4.577, 6.147, -9.257], [-4.626, 3.139, -9.18], [-1.554, 3.067, -9.136], [-3.077, 6.135, -8.183], [0.001, 0.028, -8.175], [0.034, 3.098, -8.179], [0.002, 6.144, -8.179], [-3.102, 3.071, -8.131], [-3.082, 7.696, -7.094], [0.015, 4.628, -7.081], [-0.011, 7.672, -7.074], [-0.006, 1.555, -7.078], [-3.066, 4.623, -7.064], [1.548, 4.62, -5.99], [-1.549, 7.692, -5.989], [-1.541, 1.541, -5.992], [-4.616, 4.621, -5.991], [-1.531, 4.622, -5.986], [-4.615, 3.081, -4.902], [1.535, 3.08, -4.9], [1.544, 6.161, -4.9], [-1.54, 3.079, -4.902], [-1.542, 6.157, -4.895], [0.0, 6.157, -3.81], [-3.079, 3.079, -3.81], [-3.079, 6.157, -3.81], [0.0, 0.0, -3.81], [0.0, 3.079, -3.81], [-3.079, 1.539, -2.721], [-3.079, 4.618, -2.721], [-3.079, 7.696, -2.721], [0.0, 1.539, -2.721], [0.0, 4.618, -2.721], [1.539, 4.618, -1.633], [-1.539, 1.539, -1.633], [-1.539, 4.618, -1.633], [-1.539, 7.696, -1.633], [-4.618, 4.618, -1.633], [1.539, 6.157, -0.544], [-1.539, 3.079, -0.544], [-1.539, 6.157, -0.544], [-4.618, 3.079, -0.544], [1.539, 3.079, -0.544], [-3.079, 6.157, 0.544], [0.0, 0.0, 0.544], [0.0, 3.079, 0.544], [0.0, 6.157, 0.544], [-3.079, 3.079, 0.544], [-3.079, 7.696, 1.633], [0.0, 1.539, 1.633], [0.0, 4.618, 1.633], [-3.079, 1.539, 1.633], [-3.079, 4.618, 1.633], [-1.539, 4.618, 2.721], [-1.539, 7.696, 2.721], [-4.618, 4.618, 2.721], [1.539, 4.618, 2.721], [-1.539, 1.539, 2.721], [-1.539, 6.157, 3.81], [-4.618, 3.079, 3.81], [1.539, 3.079, 3.81], [1.539, 6.157, 3.81], [-1.539, 3.079, 3.81], [0.0, 3.078, 4.899], [-0.0, 6.153, 4.899], [-3.077, 3.077, 4.899], [-3.078, 6.16, 4.897], [-0.001, 0.003, 4.899], [-3.08, 7.7, 5.988], [-3.072, 4.618, 5.983], [-0.0, 1.542, 5.993], [0.002, 7.691, 5.986], [-0.0, 4.615, 5.99], [-4.61, 4.609, 7.072], [-1.54, 7.707, 7.074], [-1.541, 1.541, 7.081], [1.538, 4.622, 7.078], [-1.537, 4.617, 7.079], [-4.609, 6.149, 8.154], [-1.548, 6.167, 8.155], [-1.539, 3.081, 8.172], [1.545, 6.158, 8.172], [-4.621, 3.081, 8.178], [-3.078, 6.156, 9.234], [0.017, 3.057, 9.25], [-0.014, 6.178, 9.249], [-3.069, 3.066, 9.275], [3.069, 6.167, 9.28], [-0.0, 4.616, 10.247], [-3.06, 1.54, 10.347], [-0.018, 1.537, 10.352], [-3.088, 4.643, 10.377], [-3.068, 7.67, 10.381], [1.463, 4.977, 11.359], [-1.469, 4.253, 11.354], [-1.423, 8.001, 11.439], [-4.729, 4.313, 11.446], [-1.534, 1.533, 11.968], [-3.074, 6.157, 12.252], [0.722, 2.36, 13.654], [-0.744, 6.935, 13.679], [1.225, 5.042, 13.917], [-2.734, 8.866, 13.822], [-1.229, 4.225, 13.903], [-3.438, 3.494, 13.837], [-1.545, 1.542, 15.129], [-3.077, 6.181, 15.133], [-0.393, 5.831, 16.491], [-5.008, 4.29, 16.356], [-2.3, 3.844, 16.58], [2.331, 5.396, 16.61], [-1.128, 8.027, 16.621], [0.423, 3.411, 16.66], [-3.056, 6.12, 17.944], [-1.511, 1.517, 17.968], [-1.199, 4.181, 19.351], [-2.73, 8.796, 19.387], [-0.764, 6.887, 19.332], [0.796, 2.267, 19.352], [1.226, 4.996, 19.364], [-3.405, 3.447, 19.311], [-3.079, 6.15, 20.77], [-1.536, 1.496, 20.697], [-0.406, 5.792, 22.066], [-5.013, 4.248, 22.215], [-2.328, 3.8, 22.06], [2.316, 5.376, 22.204], [-1.137, 8.002, 22.179], [0.415, 3.382, 22.099]]}}], "notes_on_the_results": {"notes": ["the search could add or remove atoms at the chemical potentials given, as if from a reservoir, and the interface energy includes what that gained; had the two crystals been their only source, with pure elements left over, the same cells would give 1.95 J/m², or less if those elements reacted in turn"]}, "run_times": ["structure search with the learned potential PET-MAD (145 atoms): 1,052 s on 16 vCPUs (AMD EPYC).", "r²SCAN relaxation in our DFT code (145 atoms): 453 s on 16 vCPUs (Intel Xeon).", "r²SCAN single point in our DFT code (145 atoms): 339 s on 16 vCPUs (AMD EPYC)."]}